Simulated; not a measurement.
{"material": "amorphous Zr₀.₈Mg₀.₂O₁.₈ on monolayer MoS₂", "family": "amorphous insulators on monolayer channels", "design": {"channel": "MoS2", "host": "Zr", "guest": "Mg", "share": 0.2, "nitrogen": 0}, "what": "one periodic stack of amorphous Zr₀.₈Mg₀.₂O₁.₈ and monolayer MoS₂, with two interfaces", "formula": "Mg8Mo12Zr32H8O76S24", "method": "A stack is periodic, with one perfect trigonal prismatic sheet of 12 formula units between the two faces of a film of the insulator. The film was melted and quenched alone by the learned potential PET-MAD, with every mass set to 25 u, and four hydrogens on each face, which extra anions balance (two H₂O in an oxide). Restraints kept it within 21 Å, the anions apart, and each hydrogen on an anion near its face. That potential, with D3's dispersion, laid the sheet on the film and set the stack's height. Then r²SCAN+rVV10 relaxed its atoms for up to about eight steps at Γ, and r²SCAN at one other k-point lined up the sheet and the film's middle by the potentials at their atoms. The insulator's edges are medians over 6 cells of the glass alone, which PET-MAD quenched and r²SCAN relaxed. They are from PBE0 with 1/ε∞ of exact exchange, in one snapshot of PET-MAD's zero-point and 300 K vibrations. The sheet is cut from the 2H crystal, as r²SCAN+rVV10 relaxes that. Its edges are the free sheet's in HSE06, each moved as spin–orbit coupling moves r²SCAN's. The code is our DFT code, but for the crystal, the spin–orbit shifts and the glass's ε∞, which are VASP's.", "check_against_measurements": {"summary": "This method failed its check, against 20 barriers for holes by photoemission on MoS₂ and WS₂ of one or more layers. A change of insulator was 1.31 eV off (root mean square), where 0.5 was allowed and predicting no change gives 1.28. The values were 1.0 eV off, and the worst, one each of TiO₂ and ZnO, 2.5 eV. Three changes of channel on silica were 0.95 eV off, against 0.57. Six conduction edges by internal photoemission were from 0.4 eV too low to 1.4 eV too high. These figures are from before hydrogen was tethered to the anions in the melt. The channel's gap, which the barrier for electrons subtracts, is unchecked, as are the density, the permittivity and the bonds.", "properties": {}}, "caveats": ["The barriers rest on the dipoles of the film's faces, which the potential and the assumed amount of hydrogen set, and the standard errors leave that out. The potential feels no long-range field, and nothing keeps a film unpolarised. So a stack's barriers are for the film's middle, between faces whose own can differ by 2 eV. An insulator that is grown on a sheet may meet it quite differently, and its screening of the sheet's gap isn't included.", "A stack has a gap if r²SCAN gives it over 0.3 eV at its one k-point. The others are averaged in, and the mean is unsound if they are the majority.", "By our own rule, a cell is partly crystallised if its cations' strongest Bragg peak is over half a perfect crystal's. Glassy ones have 0.15 to 0.4 of it, and some lie between.", "The hybrid's gaps of these glasses can miss those of real films by about 2 eV either way. Silica's is 9.9 eV against a measured 8.9 (Afanas'ev and Stesmans, 2000).", "The quick quench leaves defects in some films, such as molecules of water, or silicon with under four anions."], "against_photoemission": "This very pair wasn't compared. In the check's ZrO₂ on monolayer MoS₂, the barrier for holes is 1.51 eV below one group's measured value. In the check's ZrO₂ on multilayer MoS₂, the barrier for holes is 0.23 eV above one group's measured value. Those two groups' measurements conflict by about 1.7 eV, once the calculated change with thickness is allowed for. This design may miss by another amount.", "this_stack": {"electron_barrier_ev": 2.137, "hole_barrier_ev": 1.651, "r2scan_gap_at_one_k_point_ev": 2.079}, "mean_of_all_stacks": {"electron_barrier_ev": 2.257, "hole_barrier_ev": 1.531, "percent_with_a_gap": 100.0}, "partly_crystallised": false, "strongest_bragg_peak_of_the_cations": 0.253, "closest_pair_across_without_hydrogen": {"atoms": "S–O", "angstrom": 2.99}, "hydrogens_on_no_anion": 0, "oxygens_with_two_or_more_hydrogens": 0, "quench_ps": 14.1, "structure_from_learned_potential": {"lattice_angstrom": [[11.0, 0.0, 0.0], [-5.5, 9.526, 0.0], [0.0, 0.0, 23.585]], "sites_fractional": [["Mo", 0.1515, 0.6473, 0.0698], ["S", 0.818, 0.3134, 0.0041], ["S", 0.8185, 0.3142, 0.1358], ["Mo", 0.3181, 0.9801, 0.07], ["S", 0.984, 0.646, 0.0039], ["S", 0.9846, 0.6477, 0.1355], ["Mo", 0.1518, 0.1475, 0.0687], ["S", 0.8175, 0.814, 0.0043], ["S", 0.8186, 0.8152, 0.1352], ["Mo", 0.3186, 0.4806, 0.0696], ["S", 0.9851, 0.1501, 0.0035], ["S", 0.9855, 0.148, 0.1349], ["Mo", 0.4841, 0.8135, 0.0697], ["S", 0.1517, 0.4807, 0.004], ["S", 0.1518, 0.4808, 0.1356], ["Mo", 0.4836, 0.312, 0.0702], ["S", 0.1526, 0.9802, 0.0034], ["S", 0.1511, 0.9813, 0.1351], ["Mo", 0.6511, 0.6472, 0.0697], ["S", 0.3203, 0.3145, 0.004], ["S", 0.3157, 0.3129, 0.1351], ["Mo", 0.8182, 0.9815, 0.0692], ["S", 0.4859, 0.6477, 0.004], ["S", 0.4848, 0.6473, 0.1357], ["Mo", 0.6513, 0.1468, 0.0701], ["S", 0.3174, 0.8143, 0.0041], ["S", 0.3178, 0.8139, 0.1357], ["Mo", 0.8181, 0.4795, 0.0697], ["S", 0.4848, 0.1463, 0.0043], ["S", 0.4843, 0.1463, 0.1362], ["Mo", 0.985, 0.814, 0.0694], ["S", 0.6495, 0.478, 0.0043], ["S", 0.6516, 0.4807, 0.1354], ["Mo", 0.9849, 0.3147, 0.0698], ["S", 0.6503, 0.9801, 0.0035], ["S", 0.6518, 0.9803, 0.1356], ["O", 0.4385, 0.3554, 0.2544], ["Mg", 0.2122, 0.8942, 0.6631], ["O", 0.2089, 0.2006, 0.5675], ["O", 0.9774, 0.8508, 0.3767], ["Zr", 0.7278, 0.3507, 0.3961], ["O", 0.2074, 0.2779, 0.8831], ["O", 0.502, 0.2463, 0.8701], ["Zr", 0.9995, 0.5809, 0.6213], ["O", 0.151, 0.2037, 0.3315], ["Zr", 0.6274, 0.4606, 0.8678], ["O", 0.3392, 0.0541, 0.3041], ["O", 0.5727, 0.7068, 0.5847], ["Mg", 0.376, 0.0913, 0.8126], ["O", 0.3845, 0.4292, 0.3762], ["O", 0.2785, 0.1103, 0.3993], ["Zr", 0.4081, 0.018, 0.3831], ["O", 0.5895, 0.1439, 0.7796], ["O", 0.615, 0.0691, 0.3818], ["Mg", 0.1889, 0.3797, 0.3901], ["O", 0.137, 0.41, 0.7082], ["O", 0.2826, 0.8104, 0.3729], ["O", 0.7491, 0.1747, 0.6917], ["O", 0.3137, 0.2169, 0.7733], ["O", 0.0705, 0.391, 0.8628], ["Zr", 0.8077, 0.6909, 0.7343], ["O", 0.8644, 0.4799, 0.5435], ["Zr", 0.1456, 0.7854, 0.7761], ["O", 0.9902, 0.1632, 0.6531], ["Zr", 0.0471, 0.053, 0.3885], ["O", 0.985, 0.3892, 0.615], ["O", 0.5692, 0.4175, 0.5942], ["O", 0.5961, 0.5983, 0.6946], ["O", 0.1898, 0.0676, 0.6655], ["O", 0.8223, 0.8161, 0.7966], ["O", 0.1452, 0.9575, 0.8167], ["O", 0.338, 0.3534, 0.6647], ["O", 0.1332, 0.6231, 0.5506], ["O", 0.8913, 0.3785, 0.767], ["O", 0.8299, 0.5689, 0.6619], ["O", 0.4707, 0.4966, 0.8786], ["O", 0.9116, 0.2117, 0.5257], ["Zr", 0.1675, 0.3531, 0.6275], ["O", 0.108, 0.9736, 0.5002], ["Zr", 0.3654, 0.272, 0.3278], ["O", 0.088, 0.7296, 0.8742], ["O", 0.8883, 0.32, 0.4287], ["Zr", 0.311, 0.1753, 0.4829], ["O", 0.3584, 0.8289, 0.5525], ["Zr", 0.6378, 0.1655, 0.8614], ["O", 0.7164, 0.4801, 0.4492], ["O", 0.3259, 0.9507, 0.7425], ["Mg", 0.5107, 0.5318, 0.4372], ["O", 0.4081, 0.024, 0.6345], ["O", 0.6352, 0.9671, 0.5004], ["O", 0.7774, 0.3838, 0.8736], ["O", 0.7869, 0.6942, 0.5332], ["Zr", 0.4623, 0.4105, 0.7354], ["Zr", 0.6957, 0.6195, 0.6097], ["O", 0.3566, 0.9903, 0.4735], ["O", 0.155, 0.5176, 0.4423], ["O", 0.9667, 0.9883, 0.8966], ["Mg", 0.948, 0.2552, 0.7269], ["O", 0.8702, 0.9862, 0.4576], ["O", 0.4388, 0.9822, 0.8703], ["Zr", 0.8675, 0.69, 0.4279], ["Zr", 0.9859, 0.1628, 0.8651], ["O", 0.6377, 0.2122, 0.4702], ["Zr", 0.3483, 0.6373, 0.551], ["O", 0.9352, 0.6474, 0.792], ["Zr", 0.9661, 0.4874, 0.8343], ["O", 0.138, 0.2152, 0.4506], ["Zr", 0.1744, 0.8283, 0.5202], ["O", 0.3445, 0.6715, 0.8945], ["O", 0.1497, 0.6905, 0.688], ["O", 0.3707, 0.5212, 0.7732], ["O", 0.0019, 0.1423, 0.78], ["O", 0.0778, 0.8109, 0.5976], ["O", 0.1878, 0.6267, 0.7941], ["O", 0.6963, 0.711, 0.4306], ["O", 0.0533, 0.7029, 0.4579], ["Mg", 0.6077, 0.7963, 0.661], ["O", 0.4738, 0.6594, 0.4858], ["Zr", 0.5159, 0.0316, 0.5465], ["O", 0.5427, 0.2688, 0.3605], ["Zr", 0.5282, 0.0172, 0.7001], ["Zr", 0.2821, 0.6109, 0.7184], ["Zr", 0.1257, 0.0667, 0.749], ["O", 0.8986, 0.5556, 0.3698], ["O", 0.6538, 0.477, 0.7802], ["Zr", 0.3872, 0.2125, 0.6278], ["O", 0.3139, 0.581, 0.6346], ["Zr", 0.9327, 0.8106, 0.8623], ["O", 0.883, 0.0952, 0.3652], ["Zr", 0.7664, 0.1056, 0.4388], ["Mg", 0.7085, 0.3249, 0.7318], ["O", 0.6828, 0.2144, 0.5787], ["Zr", 0.0108, 0.4263, 0.5098], ["Zr", 0.1148, 0.626, 0.3853], ["O", 0.5254, 0.2768, 0.6944], ["O", 0.7935, 0.1281, 0.8758], ["O", 0.6165, 0.969, 0.6226], ["O", 0.4786, 0.8164, 0.7139], ["Zr", 0.2974, 0.493, 0.854], ["Zr", 0.81, 0.1429, 0.611], ["O", 0.468, 0.3665, 0.4837], ["O", 0.1329, 0.4826, 0.3328], ["O", 0.8603, 0.9693, 0.5727], ["Mg", 0.9866, 0.9375, 0.632], ["O", 0.803, 0.809, 0.6645], ["O", 0.1933, 0.4288, 0.5437], ["Zr", 0.019, 0.0989, 0.5227], ["O", 0.4366, 0.1701, 0.5488], ["O", 0.033, 0.8496, 0.7181], ["O", 0.7854, 0.6422, 0.8983], ["Zr", 0.6491, 0.3614, 0.526], ["Zr", 0.687, 0.8036, 0.5057], ["H", 0.8978, 0.1505, 0.3317], ["H", 0.499, 0.3998, 0.2228], ["H", 0.3691, 0.0393, 0.2677], ["H", 0.1507, 0.4809, 0.2931], ["H", 0.4325, 0.8912, 0.871], ["H", 0.2695, 0.6918, 0.8904], ["H", 0.2722, 0.2445, 0.8899], ["H", 0.1566, 0.7784, 0.9036]]}, "structure_after_r2scan": {"lattice_angstrom": [[11.0, 0.0, 0.0], [-5.5, 9.526, 0.0], [0.0, 0.0, 23.585]], "sites_fractional": [["Mo", 0.1342, 0.6317, 0.0719], ["S", 0.8002, 0.2971, 0.0057], ["S", 0.8009, 0.2984, 0.1381], ["Mo", 0.3005, 0.9646, 0.0722], ["S", 0.9673, 0.6305, 0.0054], ["S", 0.967, 0.6317, 0.1377], ["Mo", 0.1341, 0.1316, 0.0708], ["S", 0.8001, 0.7992, 0.0054], ["S", 0.801, 0.7991, 0.1374], ["Mo", 0.3016, 0.465, 0.0716], ["S", 0.9681, 0.1345, 0.0051], ["S", 0.9678, 0.1317, 0.1373], ["Mo", 0.4674, 0.7977, 0.0715], ["S", 0.1348, 0.4656, 0.0055], ["S", 0.135, 0.4653, 0.1381], ["Mo", 0.4669, 0.2971, 0.0723], ["S", 0.1352, 0.9643, 0.0049], ["S", 0.133, 0.9649, 0.1376], ["Mo", 0.6343, 0.632, 0.0713], ["S", 0.303, 0.2986, 0.0058], ["S", 0.2987, 0.2967, 0.1376], ["Mo", 0.8007, 0.9656, 0.0711], ["S", 0.4684, 0.6319, 0.0054], ["S", 0.468, 0.6313, 0.138], ["Mo", 0.6337, 0.1309, 0.0721], ["S", 0.3003, 0.7987, 0.0057], ["S", 0.301, 0.7978, 0.1381], ["Mo", 0.8009, 0.4643, 0.0714], ["S", 0.4671, 0.1307, 0.006], ["S", 0.467, 0.1308, 0.1387], ["Mo", 0.967, 0.7981, 0.0712], ["S", 0.6326, 0.4627, 0.0053], ["S", 0.6348, 0.4654, 0.1374], ["Mo", 0.9678, 0.2991, 0.0718], ["S", 0.633, 0.9647, 0.005], ["S", 0.6342, 0.9641, 0.1378], ["O", 0.442, 0.3607, 0.2533], ["Mg", 0.2124, 0.9, 0.6621], ["O", 0.2095, 0.2027, 0.567], ["O", 0.9793, 0.8521, 0.3776], ["Zr", 0.7311, 0.3545, 0.3946], ["O", 0.2132, 0.2784, 0.8831], ["O", 0.5133, 0.2503, 0.8708], ["Zr", 0.0068, 0.5864, 0.6204], ["O", 0.1512, 0.2017, 0.3292], ["Zr", 0.6358, 0.4648, 0.8675], ["O", 0.3464, 0.0618, 0.3033], ["O", 0.5808, 0.7116, 0.5826], ["Mg", 0.3841, 0.0936, 0.8139], ["O", 0.3807, 0.4319, 0.3745], ["O", 0.2805, 0.1146, 0.3985], ["Zr", 0.4124, 0.0243, 0.3832], ["O", 0.5957, 0.1472, 0.7778], ["O", 0.6225, 0.0828, 0.3803], ["Mg", 0.1851, 0.3815, 0.3885], ["O", 0.1396, 0.4147, 0.7063], ["O", 0.2868, 0.8173, 0.3726], ["O", 0.7545, 0.1794, 0.6901], ["O", 0.326, 0.2238, 0.7748], ["O", 0.0778, 0.3931, 0.862], ["Zr", 0.8138, 0.6961, 0.7338], ["O", 0.8697, 0.4863, 0.5434], ["Zr", 0.151, 0.7888, 0.7747], ["O", 0.9945, 0.1646, 0.6527], ["Zr", 0.05, 0.0539, 0.3877], ["O", 0.991, 0.3925, 0.6126], ["O", 0.5799, 0.4281, 0.5938], ["O", 0.604, 0.6034, 0.6934], ["O", 0.1972, 0.0765, 0.6665], ["O", 0.8267, 0.8173, 0.7974], ["O", 0.1536, 0.9595, 0.818], ["O", 0.3431, 0.3586, 0.6645], ["O", 0.1399, 0.627, 0.5496], ["O", 0.8951, 0.3787, 0.7677], ["O", 0.8393, 0.5777, 0.6614], ["O", 0.4761, 0.4967, 0.8787], ["O", 0.9154, 0.2157, 0.5236], ["Zr", 0.173, 0.3578, 0.6262], ["O", 0.1122, 0.9782, 0.4982], ["Zr", 0.3654, 0.2754, 0.3271], ["O", 0.0887, 0.7248, 0.8749], ["O", 0.8931, 0.3262, 0.4282], ["Zr", 0.3149, 0.1832, 0.4824], ["O", 0.3639, 0.8348, 0.5504], ["Zr", 0.6497, 0.172, 0.8589], ["O", 0.7214, 0.4828, 0.4494], ["O", 0.3307, 0.9573, 0.7417], ["Mg", 0.507, 0.5371, 0.4349], ["O", 0.4105, 0.029, 0.6329], ["O", 0.6402, 0.9737, 0.499], ["O", 0.7872, 0.3896, 0.8741], ["O", 0.7963, 0.7041, 0.5297], ["Zr", 0.4707, 0.4172, 0.7343], ["Zr", 0.7097, 0.6312, 0.608], ["O", 0.3624, 0.9992, 0.4729], ["O", 0.1578, 0.5231, 0.4412], ["O", 0.9731, 0.9894, 0.8971], ["Mg", 0.953, 0.2563, 0.7266], ["O", 0.8727, 0.9872, 0.4564], ["O", 0.453, 0.9883, 0.8709], ["Zr", 0.8675, 0.6926, 0.4301], ["Zr", 0.9917, 0.1637, 0.8653], ["O", 0.6423, 0.2176, 0.4697], ["Zr", 0.3512, 0.6421, 0.5502], ["O", 0.9415, 0.6516, 0.7914], ["Zr", 0.9747, 0.4914, 0.8341], ["O", 0.1397, 0.2184, 0.4494], ["Zr", 0.1785, 0.833, 0.5193], ["O", 0.3472, 0.6696, 0.8957], ["O", 0.1547, 0.6952, 0.6879], ["O", 0.3734, 0.5219, 0.7722], ["O", 0.0107, 0.1455, 0.7803], ["O", 0.0834, 0.8104, 0.5961], ["O", 0.1947, 0.6316, 0.7933], ["O", 0.6955, 0.7123, 0.429], ["O", 0.0567, 0.7055, 0.4578], ["Mg", 0.6094, 0.7989, 0.6592], ["O", 0.4754, 0.6676, 0.4839], ["Zr", 0.5198, 0.0383, 0.5446], ["O", 0.5437, 0.2773, 0.3616], ["Zr", 0.5309, 0.0209, 0.6985], ["Zr", 0.2875, 0.6148, 0.7177], ["Zr", 0.139, 0.0738, 0.7508], ["O", 0.9004, 0.5596, 0.3703], ["O", 0.66, 0.4818, 0.7799], ["Zr", 0.3937, 0.2191, 0.6273], ["O", 0.3225, 0.5867, 0.6338], ["Zr", 0.9386, 0.8118, 0.8623], ["O", 0.8869, 0.0998, 0.3648], ["Zr", 0.772, 0.1127, 0.4378], ["Mg", 0.7152, 0.3285, 0.7302], ["O", 0.6863, 0.2193, 0.5775], ["Zr", 0.0148, 0.431, 0.5089], ["Zr", 0.1171, 0.6323, 0.3846], ["O", 0.5318, 0.2821, 0.6932], ["O", 0.8018, 0.1324, 0.878], ["O", 0.6189, 0.9734, 0.6215], ["O", 0.4822, 0.8203, 0.713], ["Zr", 0.304, 0.4938, 0.8536], ["Zr", 0.8125, 0.1473, 0.6093], ["O", 0.4711, 0.3744, 0.4823], ["O", 0.1307, 0.4862, 0.3316], ["O", 0.8612, 0.9776, 0.5723], ["Mg", 0.9871, 0.9676, 0.6365], ["O", 0.808, 0.8161, 0.6643], ["O", 0.1993, 0.4335, 0.5426], ["Zr", 0.0201, 0.0993, 0.5209], ["O", 0.4423, 0.1801, 0.5477], ["O", 0.0397, 0.8574, 0.7187], ["O", 0.7918, 0.6449, 0.8998], ["Zr", 0.6537, 0.3678, 0.5252], ["Zr", 0.6872, 0.8076, 0.5035], ["H", 0.9004, 0.1517, 0.3303], ["H", 0.5202, 0.4012, 0.2278], ["H", 0.3798, 0.0491, 0.2674], ["H", 0.1484, 0.4851, 0.2918], ["H", 0.4466, 0.8973, 0.8727], ["H", 0.2781, 0.6961, 0.8867], ["H", 0.2794, 0.2472, 0.8908], ["H", 0.1542, 0.7668, 0.906]]}, "definitions": "The barrier for holes is the channel's valence edge less the insulator's, and that for electrons is the insulator's conduction edge less the channel's. By our own rule, the glass's valence edge passes over one filled level for every 20 anions, which in oxides usually puts it 0.2 to 0.7 eV under the highest, and with nitrogen can put it further. Its conduction edge passes over up to as many empty levels that are spread over fewer than ten atoms.", "run_times": ["r²SCAN and HSE06 on the channel in our DFT code, 2 runs (3 to 12 atoms): 8 to 30 s each on 16 vCPUs (AMD EPYC, Intel Xeon).", "melt, quench and vibrations of the glass with PET-MAD, 6 runs (98 atoms): 1,348 to 2,539 s each on 4 vCPUs (AMD EPYC).", "r²SCAN relaxation of the glass in our DFT code, 6 runs (98 atoms): 128 to 372 s each on 16 vCPUs (AMD EPYC, Intel Xeon).", "levels of the glass in our DFT code, once with HSE06 and twice with dielectric-dependent PBE0, 6 runs (98 atoms): 221 to 658 s each on 16 vCPUs (AMD EPYC, Intel Xeon).", "melt and quench of the film with PET-MAD, 16 runs (124 atoms): 1,217 to 3,455 s each on 4 vCPUs (AMD EPYC, Intel Xeon).", "relaxation of the sheet on the film with PET-MAD and D3, 16 runs (160 atoms): 345 to 771 s each on 4 vCPUs (AMD EPYC, Intel Xeon).", "r²SCAN+rVV10 relaxation of the stack in our DFT code, 16 runs (160 atoms): 58 to 186 s each on 16 vCPUs (AMD EPYC, Intel Xeon)."]}